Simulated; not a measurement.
{"material": "Mo(110) on InTaO₄(010) (wolframite structure)", "family": "metal films on oxides and halides", "design": {"metal": "Mo(110)", "substrate": "InTaO4(010)"}, "interface": "Mo(110) on InTaO₄(010) (wolframite structure)", "metal_structure": "bcc", "model": "A clean film on a clean face, at 0 K. It is strained to a common cell with at least six of its atoms to a layer, and never to a smaller one or a multiple of that, even where the two lattices match, so it usually meets the face at many different sites. The work of adhesion is the work to part them, or twice the metal's surface energy if that is less. The contact angle follows from it by the Young–Dupré equation.", "method": "r²SCAN+rVV10 with PAW at 450 eV, in the DFT code. The learned potential PET-MAD searched for the face's reconstruction and the film's placing, and DFT relaxed the lowest that it found, with the ceramic's lower half held and the film's outer layers rigid. There is no dipole correction. Each material's crystal and surface energy, and an insulator's band edges, were calculated once beforehand, and aren't among this design's timed runs.", "check_against_measurements": {"summary": "The work of adhesion was compared with published wetting, mostly read at second hand (Harding 1970, Ogino 1973, Li 1992, Gladkikh 2015, and others). Nearly all is of liquid drops, whose works were divided by 0.78, the median ratio of the liquids' measured tensions to the calculated surface energies. On 46 pairs, changes were 0.73 J/m² off, against 0.84 for predicting none, but changes of substrate alone were no better than predicting none, and Fe, Co and Ni on silica came out about 1 J/m² too low. So the least change is supported only for a change of metal. A single contact angle, fitted to all pairs, does better, at 0.60. Pairs that reacted in the laboratory were left out, though some are allowed here, such as Ti on MgO. The angle was not scored, and the height and the barrier are unchecked. Three pairs that were found later, on Y₂O₃ and BaTiO₃, were missed by 0.4 to 0.6 J/m², and leave those figures nearly as they are. Only 16 of the listed crystals were compared, so the rest are unchecked, as are films of Sb, Bi and compounds.", "properties": {"work of adhesion": {"bar": "missed, with an error in a change of 0.73 J/m² where at most 0.45 was allowed, and 73% of signs right where 80% were needed", "least_change_taken_as_resolved": "0.8 J/m²"}}, "failed": {"a work of adhesion's change between two substrates": "an error in a change of 0.68 J/m², against a bar of 0.45 and 0.60 for predicting no change"}}, "warnings": ["There is no Hubbard U, and no spin unless the metal is a magnet, so electrons that pass to the oxide's cations are poorly described."], "work_of_adhesion_J_per_m2": 2.28, "work_to_part_J_per_m2": 2.28, "work_to_part_before_sides_relax_J_per_m2": 3.4, "work_to_part_by_PET_MAD_J_per_m2": 1.85, "given_back_as_sides_relax_J_per_m2": {"film": 0.15, "ceramic": 0.97}, "contact_angle_degrees": 109, "metal_surface_energy_J_per_m2": 3.37, "ceramic_surface_energy_mean_of_both_faces_J_per_m2": 1.17, "first_layer_above_highest_ceramic_atom_angstrom": 1.89, "first_layer_to_nearest_ceramic_atom": {"Mo–O": {"least_angstrom": 2.17, "mean_angstrom": 2.49, "film_atoms": 11, "film_atoms_near_the_least": 7, "near_means_within_angstrom": 0.35}, "Mo–In": {"least_angstrom": 2.74, "mean_angstrom": 3.16, "film_atoms": 11, "film_atoms_near_the_least": 6, "near_means_within_angstrom": 0.35}, "Mo–Ta": {"least_angstrom": 3.22, "mean_angstrom": 3.88, "film_atoms": 11, "film_atoms_near_the_least": 2, "near_means_within_angstrom": 0.35}}, "in_the_top_angstrom_of_a_cell_of_the_bare_face": "2 O and 1 In", "area_angstrom2": 74.7, "film_principal_strains": [-0.0026, -0.0257], "angle_as_laid_between_film_shortest_in_plane_bond_and_face_shortest_repeat_degrees": 10.0, "k_mesh": [5, 2, 1], "electron_barrier_with_HSE06_edges_eV": 1.07, "ceramic_HSE06_gap_on_its_mesh_eV": 5.46, "barrier_range_over_the_middle_atoms_eV": 0.24, "barrier_definition": "The bulk's HSE06 conduction edge, lined up on the electrostatic potential at the slab's middle atoms, less the slab's r²SCAN+rVV10 Fermi level. The range is the span of those atoms' line-ups. That span is between single sites of a thin, relaxed slab, and isn't the mean's error. In 173 test designs the innermost atoms alone moved the mean by at most about 0.25 eV.", "bulk_HSE06_and_r2SCAN_edges_seconds_on_16_CPUs": 35, "crystals": ["InTaO₄ is indexed in P2/c, with a = 4.831 Å, b = 5.777 Å, c = 5.155 Å, β = 91.3°, as DFT relaxed it. It started from the Crystallography Open Database's entry 4329321, which PET-MAD relaxed first."], "structure_relaxed_by_PET_MAD": {"cell_angstrom": [[-5.155, 0.0, 0.0], [0.328, -14.489, 0.0], [0.0, 0.0, 29.962]], "elements": ["O", "O", "O", "O", "O", "O", "In", "In", "In", "Ta", "Ta", "Ta", "O", "O", "O", "O", "O", "O", "O", "O", "O", "O", "O", "O", "Ta", "Ta", "Ta", "In", "In", "In", "O", "O", "O", "O", "O", "O", "O", "O", "O", "O", "O", "O", "In", "In", "In", "Ta", "Ta", "Ta", "O", "O", "O", "O", "O", "O", "O", "O", "O", "O", "O", "O", "Ta", "Ta", "Ta", "In", "In", "In", "O", "O", "O", "O", "O", "O", "Mo", "Mo", "Mo", "Mo", "Mo", "Mo", "Mo", "Mo", "Mo", "Mo", "Mo", "Mo", "Mo", "Mo", "Mo", "Mo", "Mo", "Mo", "Mo", "Mo", "Mo", "Mo", "Mo", "Mo", "Mo", "Mo", "Mo", "Mo", "Mo", "Mo", "Mo", "Mo", "Mo", "Mo", "Mo", "Mo", "Mo", "Mo", "Mo", "Mo", "Mo", "Mo", "Mo", "Mo"], "positions_angstrom": [[-2.074, -8.403, 5.5], [-2.184, -3.574, 5.5], [-1.965, -13.233, 5.5], [-0.171, -6.083, 5.501], [-0.28, -1.253, 5.501], [-0.061, -10.913, 5.501], [-3.645, -9.658, 6.025], [-3.754, -4.828, 6.025], [-3.535, -14.488, 6.025], [-1.123, -7.243, 6.626], [-1.232, -2.413, 6.626], [-1.013, -12.073, 6.626], [-4.694, -8.306, 7.151], [-4.803, -3.476, 7.151], [-4.584, -13.135, 7.151], [-2.707, -6.182, 7.151], [-2.816, -1.352, 7.151], [-2.598, -11.011, 7.151], [-0.166, -6.201, 8.292], [-0.276, -1.372, 8.292], [-0.057, -11.031, 8.292], [-2.081, -8.287, 8.292], [-2.19, -3.458, 8.292], [-1.972, -13.117, 8.292], [-3.701, -7.245, 8.741], [-3.811, -2.415, 8.741], [-3.592, -12.075, 8.741], [-1.07, -9.66, 9.555], [-1.179, -4.83, 9.555], [-1.289, -0.0, 9.555], [-2.951, -5.992, 9.925], [-3.06, -1.162, 9.925], [-2.841, -10.822, 9.925], [-4.453, -8.497, 9.925], [-4.562, -3.668, 9.925], [-4.344, -13.327, 9.925], [-1.86, -8.49, 11.315], [-1.994, -3.683, 11.304], [-1.769, -13.325, 11.316], [-0.366, -5.994, 11.332], [-0.481, -1.174, 11.286], [-0.269, -10.823, 11.305], [-3.642, -9.658, 11.593], [-3.757, -4.841, 11.609], [-3.873, 0.008, 11.585], [-1.089, -7.272, 12.509], [-1.24, -2.419, 12.458], [-1.038, -12.052, 12.489], [-4.598, -8.305, 12.949], [-4.777, -3.495, 12.964], [-4.566, -13.159, 12.955], [-2.711, -6.164, 12.983], [-2.874, -1.35, 12.909], [-2.676, -11.016, 12.941], [-0.131, -6.206, 14.136], [-0.31, -1.349, 14.029], [-0.1, -11.019, 14.065], [-2.003, -8.314, 14.076], [-2.18, -3.422, 14.093], [-1.976, -13.118, 14.102], [-3.64, -7.231, 14.469], [-3.819, -2.357, 14.457], [-3.63, -12.115, 14.449], [-1.047, -9.677, 15.402], [-1.091, -4.721, 15.326], [-1.004, -14.55, 15.314], [-2.911, -6.234, 15.918], [-3.233, -1.132, 15.76], [-3.026, -10.938, 15.86], [-4.178, -8.471, 15.859], [-4.419, -3.446, 15.918], [-4.358, -13.126, 15.891], [-6.406, -8.408, 17.945], [-4.093, -7.117, 17.633], [-6.974, -5.765, 17.749], [-5.909, -11.042, 17.928], [-3.596, -9.723, 17.525], [-5.312, -13.72, 17.772], [-3.074, -12.338, 17.615], [-4.792, -16.373, 17.728], [-7.628, -15.009, 17.769], [-4.328, -18.976, 17.804], [-7.071, -17.631, 17.887], [-7.881, -7.773, 19.936], [-5.511, -6.44, 19.98], [-3.223, -5.146, 19.961], [-7.315, -10.42, 19.975], [-4.984, -9.061, 19.983], [-6.78, -13.046, 19.964], [-4.417, -11.702, 19.924], [-6.242, -15.647, 19.974], [-3.923, -14.347, 19.943], [-5.712, -18.302, 19.962], [-3.409, -16.975, 19.966], [-6.412, -8.424, 22.24], [-4.098, -7.107, 22.24], [-6.94, -5.789, 22.24], [-5.883, -11.058, 22.24], [-3.57, -9.741, 22.24], [-5.355, -13.693, 22.24], [-3.042, -12.376, 22.24], [-4.826, -16.327, 22.24], [-7.668, -15.01, 22.24], [-4.298, -18.962, 22.24], [-7.14, -17.644, 22.24], [-7.832, -7.765, 24.462], [-5.519, -6.448, 24.462], [-3.206, -5.131, 24.462], [-7.304, -10.4, 24.462], [-4.991, -9.082, 24.462], [-6.776, -13.034, 24.462], [-4.462, -11.717, 24.462], [-6.247, -15.668, 24.462], [-3.934, -14.351, 24.462], [-5.719, -18.303, 24.462], [-3.406, -16.986, 24.462]]}, "structure_relaxed_by_DFT": {"cell_angstrom": [[-5.155, 0.0, 0.0], [0.328, -14.489, 0.0], [0.0, 0.0, 29.962]], "elements": ["O", "O", "O", "O", "O", "O", "In", "In", "In", "Ta", "Ta", "Ta", "O", "O", "O", "O", "O", "O", "O", "O", "O", "O", "O", "O", "Ta", "Ta", "Ta", "In", "In", "In", "O", "O", "O", "O", "O", "O", "O", "O", "O", "O", "O", "O", "In", "In", "In", "Ta", "Ta", "Ta", "O", "O", "O", "O", "O", "O", "O", "O", "O", "O", "O", "O", "Ta", "Ta", "Ta", "In", "In", "In", "O", "O", "O", "O", "O", "O", "Mo", "Mo", "Mo", "Mo", "Mo", "Mo", "Mo", "Mo", "Mo", "Mo", "Mo", "Mo", "Mo", "Mo", "Mo", "Mo", "Mo", "Mo", "Mo", "Mo", "Mo", "Mo", "Mo", "Mo", "Mo", "Mo", "Mo", "Mo", "Mo", "Mo", "Mo", "Mo", "Mo", "Mo", "Mo", "Mo", "Mo", "Mo", "Mo", "Mo", "Mo", "Mo", "Mo", "Mo"], "positions_angstrom": [[-2.074, -8.403, 5.5], [-2.184, -3.574, 5.5], [-1.965, -13.233, 5.5], [-0.171, -6.083, 5.501], [-0.28, -1.253, 5.501], [-0.061, -10.913, 5.501], [-3.645, -9.658, 6.025], [-3.754, -4.828, 6.025], [-3.535, -14.488, 6.025], [-1.123, -7.243, 6.626], [-1.232, -2.413, 6.626], [-1.013, -12.073, 6.626], [-4.694, -8.306, 7.151], [-4.803, -3.476, 7.151], [-4.584, -13.135, 7.151], [-2.707, -6.182, 7.151], [-2.816, -1.352, 7.151], [-2.598, -11.011, 7.151], [-0.166, -6.201, 8.292], [-0.276, -1.372, 8.292], [-0.057, -11.031, 8.292], [-2.081, -8.287, 8.292], [-2.19, -3.458, 8.292], [-1.972, -13.117, 8.292], [-3.701, -7.245, 8.741], [-3.811, -2.415, 8.741], [-3.592, -12.075, 8.741], [-1.07, -9.66, 9.555], [-1.179, -4.83, 9.555], [-1.289, -0.0, 9.555], [-2.951, -5.992, 9.925], [-3.06, -1.162, 9.925], [-2.841, -10.822, 9.925], [-4.453, -8.497, 9.925], [-4.562, -3.668, 9.925], [-4.344, -13.327, 9.925], [-1.869, -8.487, 11.282], [-1.999, -3.677, 11.261], [-1.772, -13.314, 11.284], [-0.362, -6.006, 11.293], [-0.472, -1.171, 11.254], [-0.26, -10.83, 11.28], [-3.642, -9.658, 11.627], [-3.755, -4.843, 11.638], [-3.871, 0.011, 11.622], [-1.097, -7.267, 12.504], [-1.236, -2.42, 12.446], [-1.032, -12.056, 12.494], [-4.631, -8.323, 12.94], [-4.785, -3.499, 12.922], [-4.575, -13.163, 12.951], [-2.711, -6.164, 12.962], [-2.855, -1.35, 12.881], [-2.653, -11.004, 12.933], [-0.145, -6.204, 14.09], [-0.308, -1.366, 14.008], [-0.092, -11.025, 14.054], [-2.031, -8.309, 14.047], [-2.178, -3.442, 14.037], [-1.977, -13.125, 14.068], [-3.658, -7.233, 14.468], [-3.812, -2.382, 14.443], [-3.617, -12.104, 14.46], [-1.055, -9.666, 15.412], [-1.124, -4.733, 15.339], [-0.982, -14.551, 15.322], [-2.975, -6.2, 15.894], [-3.203, -1.16, 15.721], [-3.048, -10.921, 15.852], [-4.163, -8.455, 15.861], [-4.412, -3.488, 15.856], [-4.292, -13.134, 15.892], [-6.402, -8.395, 17.933], [-4.075, -7.099, 17.66], [-6.985, -5.767, 17.784], [-5.914, -11.044, 17.936], [-3.578, -9.702, 17.565], [-5.322, -13.697, 17.792], [-3.09, -12.321, 17.654], [-4.801, -16.336, 17.822], [-7.631, -14.999, 17.777], [-4.345, -18.954, 17.804], [-7.139, -17.625, 17.902], [-7.871, -7.761, 19.962], [-5.522, -6.428, 20.007], [-3.229, -5.138, 20.001], [-7.308, -10.41, 20.003], [-4.983, -9.047, 20.008], [-6.777, -13.034, 19.999], [-4.428, -11.691, 19.955], [-6.239, -15.641, 20.002], [-3.914, -14.325, 19.984], [-5.722, -18.296, 19.993], [-3.408, -16.964, 20.014], [-6.412, -8.41, 22.25], [-4.098, -7.093, 22.25], [-6.94, -5.776, 22.25], [-5.883, -11.045, 22.25], [-3.57, -9.728, 22.25], [-5.355, -13.679, 22.25], [-3.042, -12.362, 22.25], [-4.826, -16.314, 22.25], [-7.668, -14.996, 22.25], [-4.298, -18.948, 22.25], [-7.14, -17.631, 22.25], [-7.832, -7.752, 24.472], [-5.519, -6.434, 24.472], [-3.206, -5.117, 24.472], [-7.304, -10.386, 24.472], [-4.991, -9.069, 24.472], [-6.776, -13.02, 24.472], [-4.462, -11.703, 24.472], [-6.247, -15.655, 24.472], [-3.934, -14.338, 24.472], [-5.719, -18.289, 24.472], [-3.406, -16.972, 24.472]]}, "run_times": ["search of a film's placings with PET-MAD (116 atoms): 87 s on 16 vCPUs (AMD EPYC).", "r²SCAN+rVV10 relaxation of a slab, 5 runs (44 to 116 atoms): 65 to 585 s each on 16 vCPUs (AMD EPYC, Intel Xeon).", "r²SCAN+rVV10 levels of a slab (116 atoms): 102 s on 16 vCPUs (AMD EPYC)."]}